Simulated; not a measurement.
{"formula": "K2Cu2PdBr6", "space_group": "C2/m", "property": "spin–orbit splittings at the band edges", "method": {"name": "r²SCAN with spin–orbit coupling", "program": "dft", "known_error": "In our tests on 11 semiconductors with no atom heavier than tellurium, r²SCAN's split-off energies were typically 5% under the measured ones (in Carrier and Wei, arXiv:cond-mat/0403409), while its gaps are usually too narrow, and its spin splittings have had only one test against measurement (Sakano et al., arXiv:1205.3005)."}, "notes": ["The bands, and so the gap, were made self-consistent with spin–orbit coupling, with no atom moved.", "The crystal has an inversion, which with time reversal keeps every level twofold, so no band's spins are split.", "Coordinates of k are in the reciprocal axes of the conventional cell.", "The remaining notes are on the crystal's structure and ground state.", "r²SCAN binds monovalent Cu in halides too weakly against divalent Cu and the metal, by 0.3 to 0.5 eV for each Cu atom in our tests against measurement. So it makes the real CuCl, CuBr and CuI unstable, and halides with less Cu too stable.", "r²SCAN+rVV10 puts Cu's and Ag's filled d levels too high, so such a compound's gap is typically 1 to 2 eV too narrow, and can close."], "values": {"r²SCAN_gap_without_the_coupling_eV": 0.66, "r²SCAN_gap_with_the_coupling_eV": 0.65, "valence_top_at": "zone-boundary point k = (0, 0, 0.5)", "conduction_bottom_at": "near k = (0, 0.5, 0.5)", "valence_spin_splitting_meV": 0, "valence_spin_splitting_coefficient_α_eV_Å": 0, "conduction_spin_splitting_meV": 0, "conduction_spin_splitting_coefficient_α_eV_Å": 0}, "structure": {"cell": {"a": 14.218, "b": 7.155, "c": 5.977, "beta": 98.8}, "sites": [["K", "4i", 0.2041, 0, 0.7132], ["Cu", "4i", 0.4752, 0, 0.2728], ["Pd", "2a", 0, 0, 0], ["Br", "4i", 0.3099, 0, 0.2385], ["Br", "8j", 0.0767, 0.2384, 0.2616]], "relaxed_in": "r²SCAN+rVV10", "starting_structure": "a calculated one from the Alexandria database"}, "ground_state": {"method": "r²SCAN+rVV10", "program": "dft", "energy_above_hull_meV_per_atom": 34, "magnetic_order": "none"}, "notes_on_the_results": {"notes": ["Without the coupling, neither edge is a threefold level that lies clear of the other bands, so no split-off energy is given."]}, "run_times": {"this_property": ["r²SCAN single point, 2 runs (11 atoms): 14 s (32 k-points) and 34 s (147 k-points) on 4 vCPUs (Intel Xeon).", "r²SCAN single point with band energies (11 atoms, 90 k-points, bands at 135 k-points): 15 s on 16 vCPUs (Intel Xeon).", "r²SCAN single point with band energies (11 atoms, 90 k-points, bands at 24 k-points): 27 s on 4 vCPUs (Intel Xeon).", "r²SCAN+SOC single point with band energies (11 atoms, 60 k-points, with a search for the band edges over many further k-points): 12 s on 16 vCPUs (AMD EPYC).", "Together these used 12 vCPU-minutes."]}}